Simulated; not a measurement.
{"formula": "ZrPtAgIn", "space_group": "F-43m", "property": "plasma frequency and Fermi velocity", "method": {"name": "r²SCAN", "program": "The DFT code and BoltzTraP2 26.3.1", "known_error": "In our tests on 28 metals, its plasma frequencies missed the measured ones by 13% in the median and were mostly too high, most of all in the magnets Fe and FeSn, at 1.7 and 2.6 times the measured."}, "notes": ["BoltzTraP2 interpolated the bands from 104 irreducible k-points. The sums over the Fermi surface are at 300 K, without spin–orbit coupling. The plasma frequency is Drude's, unscreened. All electrons are taken to have one mean free path λ, which isn't calculated. Correlations that make electrons heavier are left out."], "structure": {"cell": {"a": 6.664}, "sites": [["Zr", "4a", 0, 0, 0], ["Pt", "4c", 0.25, 0.25, 0.25], ["Ag", "4d", 0.75, 0.75, 0.75], ["In", "4b", 0.5, 0.5, 0.5]], "relaxed_in": "r²SCAN", "starting_structure": "a calculated one from the Alexandria database"}, "values": {"plasma_frequency_eV": 3.15, "rms_fermi_velocity_1e5_m_per_s": 4.63, "resistivity_times_mean_free_path_1e-16_ohm_m2": 23.6}, "ground_state": {"method": "r²SCAN", "program": "dft", "energy_above_hull_meV_per_atom": 90, "magnetic_order": "none"}, "notes_on_the_results": {"notes": ["On their own k-mesh, these sums have 0.33 states per eV and atom at the Fermi level."]}, "run_times": {"this_property": ["r²SCAN single point with band energies, 3 runs (4 atoms, 9×9×9 k-mesh): from 8 s (bands at 45 k-points) to 33 s (bands at 320 k-points) on 4 vCPUs (Intel Xeon), summing to 49 s.", "BoltzTraP2, band interpolation and Boltzmann transport, 2 runs (4 atoms, 3 bands): 5 s (45 irreducible k-points) and 5 s (104 irreducible k-points) on 4 vCPUs (AMD EPYC).", "Together these used 3.9 vCPU-minutes."]}}